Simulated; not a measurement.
{"formula": "CsK2PdF5", "space_group": "P4/mbm", "property": "orbital make-up of the electronic states", "method": {"name": "r²SCAN, with Löwdin's projections of the states", "program": "our DFT code", "known_error": "In our tests on 61 crystals, our DFT code and VASP agreed within 0.05 eV on a centre and 1 point on a share nine times in ten, but another choice of orbitals often changes a share by 10 to 60% of itself, and typically moves a centre by 0.1 eV, or by 0.3 for an early metal's d and 0.7 for a metal's p."}, "notes": ["Our DFT code projects the states on free atoms' orbitals, made orthogonal by Löwdin's method, and our own script averages over energy, so counts and shares are approximate.", "A shell's centre is the mean energy of the middle 80% of its filled states, over all its element's atoms, and its marks are the means around their 10% and 90% points. Its count includes its share of the bonds, so a formally empty shell has one too.", "What a shell has below the lowest energy that is counted, as in the 2s bands of N, O and F, is left out, so its count can be short.", "Energies are from the valence-band top, and states are counted down to −12 eV, or −17 for Cs 5p and K 3p. A shell may have gaps between its marks, so its centre is a mean and needn't be a level. Weight in a distant band can pull a mark far out, and the centre too.", "The shares of the highest filled and the lowest empty state are means over any states that are degenerate with them. Those within 0.3 eV can differ, since a flatter band nearby can outweigh that state.", "The rest of the states lies in shells that aren't named, such as most elements' outer s, or in no orbital, as between the atoms. Most metals' empty p shells aren't projected on, so their neighbours' counts and shares take in part of that weight.", "The empty d shell of Cs isn't projected on, so the other atoms' shares take in part of that weight.", "These states are calculated without spin–orbit coupling, which would split Cs 5p.", "The remaining notes are on the crystal's structure and ground state.", "In our tests on compounds of Rh, Ir, Pd, Pt or Au with oxygen or a halogen, the gap in r²SCAN was typically 30 to 50% narrower than HSE06's, which may itself be too wide."], "structure": {"cell": {"a": 7.317, "c": 6.211}, "sites": [["Cs", "2a", 0, 0, 0], ["K", "4h", 0.1753, 0.6753, 0.5], ["Pd", "2d", 0, 0.5, 0], ["F", "2b", 0, 0, 0.5], ["F", "8k", 0.3681, 0.8681, 0.2269]], "relaxed_in": "r²SCAN", "starting_structure": "a calculated one from the Materials Project"}, "values": {"filled_shells": {"Cs 5p": {"electrons_per_atom": 5.9, "centre_eV": -6.16, "lower_mark_eV": -6.3, "upper_mark_eV": -4.9}, "K 3p": {"electrons_per_atom": 6.0, "centre_eV": -10.96, "lower_mark_eV": -11.1, "upper_mark_eV": -10.8}, "Pd 4d": {"electrons_per_atom": 8.4, "centre_eV": -1.12, "lower_mark_eV": -4.9, "upper_mark_eV": 0.0}, "F 2p": {"electrons_per_atom": 5.7, "centre_eV": -2.73, "lower_mark_eV": -4.8, "upper_mark_eV": -0.5}}, "shares_within_0.3_eV_of_the_valence_band_top_percent": {"Pd 4d": 71, "F 2p": 25, "the rest": 4}, "shares_within_0.3_eV_of_the_conduction_band_bottom_percent": {"Pd 4d": 60, "F 2p": 34, "the rest": 5}, "shares_of_the_highest_filled_state_percent": {"Pd 4d": 67, "F 2p": 29, "the rest": 4}, "shares_of_the_lowest_empty_state_percent": {"Pd 4d": 60, "F 2p": 34, "the rest": 6}}, "ground_state": {"method": "r²SCAN", "program": "our DFT code", "energy_above_hull_meV_per_atom": 0, "magnetic_order": "none"}, "notes_on_the_results": {"notes": ["The highest energy at which Cs 5p holds most of the states is −5.84 eV, and the next band begins 0.45 eV above that. The highest energy at which K 3p holds most of the states is −10.69 eV, and the next band begins 4.30 eV above that."]}, "run_times": {"this_property": ["Our DFT code, r²SCAN single point with density of states (18 atoms, 4×4×4 k-mesh, 576-point k-mesh for the density of states): 20 s on 16 vCPUs (AMD EPYC)."]}}